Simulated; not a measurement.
{"formula": "AgVO3·H2O", "space_group": "Pnma", "property": "band gap under pressure", "method": {"name": "r²SCAN+rVV10, from cells of slightly less and more volume with the shape and atoms relaxed, at 0 K", "program": "dft", "known_error": "In our tests of r²SCAN on nine mostly stiff crystals without moments, the gap's dE/d ln V was on average 1.0 eV from the measured one and its dE/dP 7 meV per GPa, though a soft crystal's error per GPa can be many times that."}, "notes": ["Its molecules, chains or layers are only weakly bound to one another, so the modulus, and any slope per GPa, is rough.", "The remaining notes are on the crystal's structure and ground state.", "r²SCAN+rVV10 puts Cu's and Ag's filled d levels too high, so such a compound's gap is typically 0.8 to 1.5 eV too narrow, and can close."], "caution": "Some of these results are doubtful; see the notes after them.", "values": {"gap_slope_with_pressure_meV_per_GPa": null, "gap_slope_with_log_volume_eV": null, "least_direct_gap_slope_with_log_volume_eV": 0.29, "hydrostatic_bulk_modulus_GPa": 21.9}, "structure": {"cell": {"a": 6.565, "b": 3.69, "c": 15.382}, "sites": [["Ag", "4c", 0.0861, 0.25, 0.0941], ["V", "4c", 0.3804, 0.25, 0.9387], ["O", "4c", 0.0842, 0.25, 0.4685], ["O", "4c", 0.1243, 0.25, 0.9453], ["O", "4c", 0.1995, 0.25, 0.2282], ["O", "4c", 0.4513, 0.25, 0.8372], ["H", "8d", 0.1427, 0.0449, 0.2608]], "relaxed_in": "r²SCAN+rVV10", "starting_structure": "a measured one from the Crystallography Open Database"}, "ground_state": {"method": "r²SCAN+rVV10", "program": "dft", "energy_above_hull_meV_per_atom": 57, "band_gap_eV": 2.09, "magnetic_order": "none"}, "notes_on_the_results": {"notes": ["With 2% less and more volume (steps of 0.02 in ln V), and the shape and atoms relaxed, the pressure changes by +0.46 and −0.42 GPa, which is a bulk modulus of 21.9 GPa. Each 1% of volume changes a by 0.74%, b by −0.06% and c by 0.32%.", "The r²SCAN+rVV10 gap changes by −24 meV when squeezed and by +15 meV when stretched. Those make no single slope, as the top of the valence bands moves to another k-point when stretched. The squeezed side alone gives a dE/d ln V of 1.21 eV and the stretched side 0.73, and neither counts as a result.", "The least direct gap changes by −5 meV when squeezed and by +7 meV when stretched, so its dE/d ln V is 0.29 eV and its dE/dP is −13.5 meV per GPa.", "A slope of under 1 eV in the volume is within the method's error, so even its sign is unsure.", "The remaining notes are on the crystal's structure and ground state.", "The crystal's relaxation moved far from the starting structure.", "Its volume ends 9% smaller and its cell's a ends 8% shorter than in the measured structure from which it began. The calculation leaves out thermal and zero-point expansion."]}, "run_times": {"this_property": ["r²SCAN+rVV10 relaxation in a fixed cell, 6 runs (32 atoms, 108 k-points): from 21 s (1 step) to 46 s (7 steps) on 16 vCPUs (AMD EPYC), summing to 3.4 min.", "r²SCAN+rVV10 single point with band energies, 3 runs (32 atoms, 24 k-points): from 9 s to 13 s (both of those: bands at 39 k-points) on 16 vCPUs (AMD EPYC), summing to 34 s.", "Together these used 63 vCPU-minutes."]}}